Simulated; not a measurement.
{"formula": "AgFeO2", "space_group": "P6_3/mmc", "property": "relaxed structure and formation energy", "method": {"name": "r²SCAN+U (U = 2.5 eV on Fe)", "program": "dft", "known_error": "On oxides and halides with a U in our tests, it missed measured formation enthalpies by 0.03 eV per atom and volumes by 1% on average. Its competing phases and elements may have used any of our builds. Put on one zero, their energies agreed within 0.13 meV per atom in nine of ten, but about one magnetic run in fifty ended in another state."}, "notes": ["A learned potential took the relaxation's first steps, and DFT finished it. No distortion of lower symmetry was looked for, except any that an order of spins or orbitals brings, so the crystal may be unstable against one.", "The hull is built from a list of measured and predicted phases of these elements, in the same method. Most of those were relaxed by a learned potential and then loosely by DFT, which in a few left the potential's cell as it was.", "The energies of the metals with a U, and of O₂, F₂ and Cl₂, each have a shift that is fitted to measured formation enthalpies.", "The formation energy is relative to fcc Ag, Fe's fitted energy and O₂'s fitted energy.", "Its gap is called direct or indirect in the zone of the magnetic cell, which is 4 times as large as the crystal's primitive cell and folds its bands.", "In our tests on oxides, the gap in r²SCAN with a U missed measured ones by 0.5 eV on average, and was about as often too wide as too narrow.", "r²SCAN+U can choose the wrong magnetic order, or give one to a crystal that really has none."], "caution": "Some of these results are doubtful; see the notes after them.", "structure": {"cell": {"a": 3.043, "c": 12.448}, "sites": [["Ag", "2c", "1/3", "2/3", 0.25], ["Fe", "2a", 0, 0, 0], ["O", "4f", "1/3", "2/3", 0.0823]], "relaxed_in": "r²SCAN+U (U = 2.5 eV on Fe)", "before_relaxation": {"source": "a calculated one from the Materials Project", "space_group": "P6_3/mmc", "cell": {"a": 3.027, "c": 12.483}, "sites": [["Ag", "2c", "1/3", "2/3", 0.25], ["Fe", "2a", 0, 0, 0], ["O", "4f", "1/3", "2/3", 0.0832]]}}, "values": {"formation_energy_eV_per_atom": -1.169, "energy_above_hull_meV_per_atom": 0, "band_gap_eV": 1.66, "gap_is_direct": false, "least_direct_gap_eV": 1.69, "density_g_per_cm3": 6.51, "volume_Å3_per_atom": 12.48, "magnetic_order": "antiferromagnetic", "kind_of_order_is_decided_in_this_method": true, "net_moment_μB_per_formula_unit": 0.0, "dimensions_of_bonding": 3, "is_polar": false, "nearest_neighbours_Å": {"Fe–O": 2.03, "Ag–O": 2.09}, "neighbours": {"Ag": "2 O at 2.09 Å (180° apart) and 6 Ag at 3.04 Å", "Fe": "6 O at 2.03 Å [FeO₆ octahedron, angles 83 to 97°]", "O": "3 Fe at 2.03 Å and 1 Ag at 2.09 Å"}, "shortest_distances_of_other_pairs_Å": {"Fe–Fe": 3.04, "Ag–Fe": 3.57}, "lowest_mixture_of_other_formulas": [{"formula": "Fe2O3", "space_group": "R-3c", "share_of_atoms": 0.625, "formation_energy_eV_per_atom": -1.703, "structure_is_from": "the Materials Project"}, {"formula": "Ag2O", "space_group": "Pn-3m", "share_of_atoms": 0.375, "formation_energy_eV_per_atom": -0.197, "structure_is_from": "the Materials Project"}], "energy_above_that_mixture_meV_per_atom": -30}, "measured": ["Measured at an unlisted temperature: a = 3.039 Å and c = 12.395 Å (Okamoto et al., Acta Crystallographica B, 1972; COD 2105341). The relaxed volume is 0.7% larger. Only the cell is compared, since that entry's coordinates are uncertain.", "The measured magnetic order is antiferromagnetic, in a spiral with cycloid and proper screw components, at 5.5 K, by neutron diffraction, on a powder (Terada et al., arXiv:1903.01307, 2019).", "The measured Néel temperature is 18 K, by neutron diffraction, on a powder (Terada et al., arXiv:1903.01307, 2019).", "The measured Weiss temperature is −122 K, from the magnetic susceptibility, on a powder (Terada et al., arXiv:1903.01307, 2019).", "A real order can be non-collinear, or repeat over a longer distance than any of the few arrangements that are calculated.", "Measured on AgFeO2 (delafossite, R-3m): density 6.39 g/cm³ (single crystal, Berman balance in toluene).", "Measured on FeAgO2 (3-layer polytype, R-3m): optical gap 1.82 eV (powder, diffuse reflectance).", "Measured on FeAgO2 (R-3m): volume 12.39 Å³/atom (diffraction)."], "notes_on_the_results": {"notes": ["Through its 6 O, Fe shares edges with 6 Fe. That count leaves out Ag.", "Another structure of this formula, a measured one (COD 4331398) in space group R-3m, is level with the crystal, and has nearly the same volume.", "The relaxed crystal is itself among the listed phases, one from the Materials Project, and the Materials Project or the COD lists a sample in its space group.", "In its magnetic order, a distortion strains the crystal by up to 0.2%, which is averaged out in the structure that is given.", "Occupations of the d shells' natural orbitals, out of 1 for each spin, with U = 2.5 eV on Fe: Fe, majority 1.00 × 3, 0.99 × 2 and minority 0.28, 0.27, 0.08 × 2, 0.07."]}, "run_times": {"relaxation_and_ground_state": ["r²SCAN+U single point, 10 runs (spin-polarised): from 7 s (8 atoms, 128 k-points, light settings) to 23 s (16 atoms, 64 k-points, light settings) on 4 vCPUs (AMD EPYC), summing to 1.9 min.", "r²SCAN+U single point, 6 runs (spin-polarised): from 12 s (32 atoms, 32 k-points, light settings) to 26 s (32 atoms, 108 k-points) on 16 vCPUs (AMD EPYC), summing to 97 s.", "r²SCAN+U relaxation, 2 runs (8 atoms, 128 k-points, spin-polarised): 12 s (5 steps) and 14 s (6 steps) on 4 vCPUs (AMD EPYC).", "r²SCAN+U relaxation, 3 runs (spin-polarised, 5 steps): from 14 s (16 atoms, 48 k-points) to 20 s (32 atoms, 24 k-points) on 16 vCPUs (AMD EPYC), summing to 50 s.", "r²SCAN+U search for the lowest filling of the orbitals (8 atoms, 50 k-points, spin-polarised, light settings): 25 s on 4 vCPUs (AMD EPYC).", "r²SCAN+U single point (8 atoms, 128 k-points, light settings): 5 s on 4 vCPUs (AMD EPYC).", "r²SCAN+U single point with band energies, 2 runs (32 atoms, 108 k-points, spin-polarised): 37 s (bands at 23 k-points) and 53 s (bands at 58 k-points) on 16 vCPUs (AMD EPYC).", "Together these used 75 vCPU-minutes."]}}